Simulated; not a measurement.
{"formula": "Ti3O2", "space_group": "R-3c", "property": "electron–phonon coupling and superconductivity", "method": {"name": "Harmonic phonons and their coupling to the electrons by linear response in r²SCAN, without spin–orbit coupling, and then the isotropic Eliashberg equations, with an assumed μ* of 0.13, the conventional value (arXiv:cond-mat/9604124), which we take at the phonons' root mean square energy", "program": "dft", "known_error": "In our tests on 39 superconductors it gave 0.3 to 5.5 times the measured transition temperature, and typically 1.3 times, on 20 its λ was typically 1.5 times the value inferred from experiment, and a few metals that hardly superconduct, or don't, got transitions of up to 12 K."}, "notes": ["The mesh of phonons stands for a supercell 13 Å wide. The electrons' smearing of 0.4 eV, with which the phonons were calculated, can hide a weak charge-density wave. For the sums over the Fermi surface, the phonons and their coupling were interpolated onto a much denser mesh.", "With an eighth of the points on the mesh for the Fermi surface, λ comes out within 1%. The full mesh's density of states is within 3% of the converged one. The phonons' own mesh wasn't refined. At q = (0, 0, 1.5) and q = (0.5, 0, 0.5) in the reciprocal axes of the cell that is given, where a distortion would double the primitive cell, the phonons are merely interpolated, so an instability there could be missed.", "A transition temperature of zero means that none was found down to 0.1 K."], "caution": "Some of these results are doubtful; see the notes after them.", "structure": {"cell": {"a": 5.093, "c": 14.827}, "sites": [["Ti", "18e", 0.3306, 0, 0.25], ["O", "12c", 0, 0, 0.1625]], "relaxed_in": "r²SCAN", "starting_structure": "a calculated one from the Materials Project"}, "values": {"electron_phonon_coupling_lambda": 0.22, "lambda_by_the_element_that_moves": {"Ti": 0.17, "O": 0.05}, "three_lowest_branches_share_of_lambda_percent": 32, "most_strongly_coupled_share_of_the_zone_that_gives_half_of_lambda_percent": 29, "superconducting_temperature_K": 0.0, "superconducting_temperature_at_other_mu_star_K": {"0.10": 0, "0.16": 0}, "superconducting_temperature_anisotropic_K": 0.0, "sommerfeld_coefficient_with_phonon_enhancement_mJ_per_K2_per_mol_of_formula_units": 3.4, "states_of_both_spins_at_fermi_level_per_eV_per_atom": 0.24, "plasma_energy_eV": 1.8, "root_mean_square_fermi_speed_1e6_m_per_s": 0.24, "coupling_weighted_logarithmic_mean_phonon_energy_meV": 27, "coupling_weighted_root_mean_square_phonon_energy_meV": 34, "lambda_times_mean_square_phonon_energy_meV2": 260, "phonon_energy_below_which_half_of_lambda_lies_meV": 27, "highest_phonon_energy_meV": 70}, "ground_state": {"method": "r²SCAN", "program": "dft", "energy_above_hull_meV_per_atom": 55, "magnetic_order": "none"}, "notes_on_the_results": {"notes": ["The density of states is averaged over much less than 0.1 eV, and a mean over that range differs from it."]}, "run_times": {"this_property": ["r²SCAN single point, 2 runs (10 atoms): 5 s (108 k-points) and 17 s (800 k-points) on 4 vCPUs (Intel Xeon).", "r²SCAN relaxation (10 atoms, 432 k-points, 3 steps): 8 s on 16 vCPUs (Intel Xeon).", "r²SCAN DFPT electron–phonon coupling with its ground state, Boltzmann resistivity and Eliashberg equations (10 atoms, 432 k-points, 16-point q-mesh, 8,192-point fine k- and q-mesh): 39 min on 60 vCPUs (Intel Xeon).", "Together these used 39 vCPU-hours."]}}